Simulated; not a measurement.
{"formula": "NaLuS2", "space_group": "R-3m", "property": "point defect", "of": {"defect": "Na on Lu's site"}, "method": {"name": "HSE06 supercell at one k-point, with the atoms held where r²SCAN left them after a search in PBEsol, and corrected for its size", "program": "VASP 6.6.1, with our DFT code for the band gap and the permittivities, and pydefect 0.10.1 for the correction", "known_error": "This sort of defect wasn't checked systematically, but donors' levels deeper than 0.1 eV were 0.3 eV from measured ones on average, and anion vacancies' 0.5 eV; it binds localised holes less deeply than our study in r²SCAN, by up to 2 eV in the widest gaps."}, "notes": ["Charges from 0 to −2 were calculated, in a supercell of 48 atoms whose images lie 10.4 Å apart. There, at one mean-value k-point, away from Γ, VASP relaxed nine defect structures with PBEsol, and then, with r²SCAN, the best at each charge that the defect held. A relaxation stops, often at its first step in the second functional, once it is predicted to gain under 4 meV more in the first or 8 meV in the second, and that gain is counted. One that runs out of steps may have up to 50 meV left. The size correction (after Kumagai and Oba) uses a static permittivity of 8.2 to 14.1 by axis.", "This Na has no valence electron left to give once the defect's charge is −2, so at 0 the further holes are on the host's atoms. Only the nearest neighbours are listed, so longer bonds may be left out.", "The remaining notes are on the crystal's structure and ground state.", "The gap in r²SCAN is typically 20 to 30% too narrow, by our tests."], "caution": "Some of these results are doubtful; see the notes after them.", "structure": {"cell": {"a": 3.886, "c": 19.825}, "sites": [["Na", "3a", 0, 0, 0], ["Lu", "3b", 0, 0, 0.5], ["S", "6c", 0, 0, 0.2414]], "relaxed_in": "r²SCAN", "starting_structure": "a measured one from the Crystallography Open Database"}, "values": {"host_band_gap_eV": 3.28, "stable_charges": null, "transition_levels": [{"charges": "0/-2", "above_valence_band_eV": null, "below_conduction_band_eV": null}]}, "ground_state": {"method": "r²SCAN", "program": "our DFT code", "energy_above_hull_meV_per_atom": 0, "magnetic_order": "none"}, "notes_on_the_results": {"notes": ["VASP then ran HSE06 on three of the defect's structures and on the perfect cell, with the atoms held. Those are the states that were stable in r²SCAN or might become so, and the hybrid hasn't tested any other charge. The valence-band top is the perfect cell's highest level, moved by r²SCAN's step from its k-point to the true top, and the gap of 3.3 eV is HSE06's by our DFT code.", "As the Fermi level rises through the gap, the defect's charge seems to go from 0 to −2. (0/−2) isn't settled: at a charge of −1, the study in r²SCAN, with self-interaction taken out, traps its hole, and the hybrid binds it less than that study does, and by under 0.6 eV if at all, on a structure from that study. Whatever that state's energy, the charges 0 and −2 cross 0.64 eV above the valence-band top and 2.64 eV below the conduction-band bottom. The charge of 0 may not be stable at all, since the state at a charge of −1 may lie lower. No positive state was found to be stable in the gap.", "Counting from the valence-band top, the study from r²SCAN's energies, in the same gap, has (0/−1) unsettled at 0.25 eV; (−1/−2) at 0.80 eV. That study's energy at a charge of −1 isn't plain r²SCAN's, whose self-interaction tends to spread a carrier. The trapped hole's energy is taken from its orbital, as calculated in the same structure without that carrier.", "At a charge of −2, it has 6 S at 2.82 Å, where Lu had 6 S at 2.69 Å. At a charge of 0, it has 6 S at 2.60 to 2.90 Å, where Lu had 6 S at 2.69 Å, and lies 0.5 Å off the site, and 2 S atoms have moved 0.8 Å towards the defect's site, and two S have formed a bond of 2.16 Å.", "With self-interaction taken out, the study in r²SCAN traps a hole 0.80 eV from the valence-band top, at a charge of −1. Methods can differ by half an eV or more on such a carrier, even on one structure.", "No run was made at a positive charge, since the search stops where PBEsol shows no level of the defect's own for more holes, so such a state isn't ruled out.", "These further numbers aren't settled. A state at a charge of −1 isn't counted, since a carrier is bound less than in r²SCAN with its self-interaction taken out. If it is counted, then by HSE06's own states, at 0, −1 and −2, the metastable (−1/−2) lies 0.48 eV above the valence-band top. The energy of so spread a hole depends on the cell. At its one k-point, the perfect crystal's highest filled level lies 0.06 eV below the valence-band top, and the hole gains up to 0.13 eV by exchange with itself.", "HSE06 often makes so wide a gap too narrow, by a few tenths of an eV or, in the widest, by over 2 eV, so levels may lie further from one edge or both than is given, and one just inside the true gap may be missed."]}, "run_times": {"this_property": ["Our DFT code, r²SCAN single point (4 atoms, 108 k-points): 4 s on 4 vCPUs (Intel Xeon).", "Our DFT code, HSE06 single point (4 atoms, 108 k-points): 8 s on 16 vCPUs (AMD EPYC).", "Our DFT code, r²SCAN single point with band energies (4 atoms, 256 k-points, bands at 4 k-points): 8 s on 4 vCPUs (Intel Xeon).", "Our DFT code, r²SCAN DFPT Γ-point phonons, permittivity and Born charges with their ground state (4 atoms, 108 k-points, further k-points of its own for the field's response): 42 s on 4 vCPUs (Intel Xeon).", "pydefect, finite-size charge corrections, 15 runs: 2 to 5 s each on 4 vCPUs, summing to 46 s.", "Its runs, timed or not, include those on the perfect crystal, and the semilocal search for the defect's structures."]}}